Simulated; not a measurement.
{"formula": "La6AgTe5", "space_group": "C2/m", "property": "electric field gradients and quadrupole couplings", "method": {"name": "r²SCAN+rVV10", "program": "dft", "known_error": "In our tests on 74 crystals, 83 quadrupole couplings of various elements lay typically 10% from the measured ones, and within 25% four times in five, though small ones can be far off."}, "notes": ["The gradients are for atoms at rest. Vzz is the tensor's principal value of largest size. A coupling is the size of eQVzz/h, for the isotope's tabulated quadrupole moment Q (Stone, IAEA, INDC(NDS)-0833, 2021). A site's number counts its element's sites in the structure's order.", "Spin–orbit coupling is left out, which can move the gradients at and beside Te. In our tests it moved some heavy elements' by next to nothing, and Bi's in Bi₂Se₃ by over half."], "caution": "Some of these results are doubtful; see the notes after them.", "values": {"sites": {"Ag": {"Vzz_1e21_V_per_m2": -1.63, "asymmetry": 0.89}, "La1": {"Vzz_1e21_V_per_m2": -2.06, "asymmetry": 0.01, "Vzz_axis": "along its bonds to Ag and Te", "isotope": "139La", "quadrupole_coupling_size_MHz": 10.3, "highest_NQR_line_MHz": 2.2}, "La2": {"Vzz_1e21_V_per_m2": -2.08, "asymmetry": 0.07, "Vzz_axis": "along its bonds to Ag and Te", "isotope": "139La", "quadrupole_coupling_size_MHz": 10.4, "highest_NQR_line_MHz": 2.22}, "Te1": {"Vzz_1e21_V_per_m2": 5.14, "asymmetry": 0.34}, "Te2": {"Vzz_1e21_V_per_m2": 0.69, "asymmetry": 0.59}, "Te3": {"Vzz_1e21_V_per_m2": -2.76, "asymmetry": 0.28}}}, "structure": {"cell": {"a": 7.897, "b": 13.636, "c": 7.879, "beta": 109.54}, "sites": [["Ag", "2a", 0, 0, 0], ["La", "4i", 0.2434, 0, 0.7504], ["La", "8j", 0.2436, 0.1639, 0.2437], ["Te", "2d", 0, 0.5, 0.5], ["Te", "4g", 0, 0.3351, 0], ["Te", "4h", 0, 0.1719, 0.5]], "relaxed_in": "r²SCAN+rVV10", "starting_structure": "a calculated one from the Alexandria database"}, "ground_state": {"method": "r²SCAN+rVV10", "program": "dft", "energy_above_hull_meV_per_atom": 13, "magnetic_order": "none"}, "notes_on_the_results": {"notes": ["At Ag, Te1, Te2 and Te3, a coarser mesh of k-points may change the gradient by up to a quarter, or by 0.04 × 10²¹ V/m² where it is small.", "Where the asymmetry is near 1, Vzz's sign and axis say little."]}, "run_times": {"this_property": ["r²SCAN+rVV10 single point with electric field gradients, 2 runs (12 atoms): 25 s (252 k-points) and 31 s (8×8×8 k-mesh) on 16 vCPUs (AMD EPYC)."]}}